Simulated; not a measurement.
{"formula": "C21H14BrClN2", "space_group": "P-1", "property": "point defect", "of": {"defect": "Br vacancy"}, "method": {"name": "r²SCAN+rVV10 supercell at one k-point, searched from several starting structures in PBEsol, corrected for its size, and set against HSE06's band edges", "program": "VASP 6.6.1, with our DFT code for the band edges and the permittivity, our DFT code for the search for higher spins, and pydefect 0.10.1 for the correction", "known_error": "Seven anion vacancies' levels were 0.6 eV from measured ones on average; formation energies were 0.5 eV off for Schottky and Frenkel pairs, nearly all in halides, and a like calculation of neutral oxygen vacancies was 0.8 eV off."}, "notes": ["Charges from +3 to −1 were calculated, in a supercell of 156 atoms whose images lie 10.3 Å apart. There, at one mean-value k-point, away from Γ, VASP relaxed nine defect structures with PBEsol, and then, with r²SCAN+rVV10, the best at each charge that the defect held. A relaxation stops, often at its first step in the second functional, once it is predicted to gain under 4 meV more in the first or 8 meV in the second, and that gain is counted. One that runs out of steps may have up to 50 meV left. The size correction (after Kumagai and Oba) uses a static permittivity of 2.6 to 4.2 by axis.", "The remaining notes are on the crystal's structure and ground state.", "In a crystal of molecules, the gap in r²SCAN+rVV10 was typically 35 to 45% narrower than by G₀W₀ in our tests."], "caution": "Some of these results are doubtful; see the notes after them.", "structure": {"cell": {"a": 5.809, "b": 8.802, "c": 16.182, "alpha": 85.43, "beta": 85.9, "gamma": 87.03}, "sites": [["C", "2i", 0.0049, 0.2645, 0.3325], ["C", "2i", 0.026, 0.6347, 0.2248], ["C", "2i", 0.0442, 0.0752, 0.851], ["C", "2i", 0.0648, 0.6368, 0.7327], ["C", "2i", 0.1664, 0.8447, 0.1353], ["C", "2i", 0.1757, 0.3395, 0.3689], ["C", "2i", 0.1865, 0.2877, 0.762], ["C", "2i", 0.19, 0.6022, 0.8778], ["C", "2i", 0.2029, 0.6991, 0.1734], ["C", "2i", 0.2205, 0.142, 0.8], ["C", "2i", 0.2253, 0.6608, 0.7952], ["C", "2i", 0.2276, 0.1691, 0.4968], ["C", "2i", 0.3092, 0.2844, 0.4392], ["C", "2i", 0.3352, 0.6365, 0.9375], ["C", "2i", 0.3536, 0.1161, 0.5635], ["C", "2i", 0.352, 0.7053, 0.4825], ["C", "2i", 0.413, 0.7529, 0.7735], ["C", "2i", 0.4392, 0.2132, 0.1676], ["C", "2i", 0.4362, 0.8213, 0.4272], ["C", "2i", 0.4813, 0.2709, 0.0858], ["C", "2i", 0.4795, 0.6538, 0.5493], ["H", "2i", 0.0509, 0.8496, 0.6519], ["H", "2i", 0.0446, 0.5322, 0.8965], ["H", "2i", 0.0719, 0.9614, 0.8807], ["H", "2i", 0.0626, 0.1214, 0.4896], ["H", "2i", 0.1906, 0.6555, 0.4728], ["H", "2i", 0.3028, 0.8957, 0.0947], ["H", "2i", 0.3031, 0.5937, 1.0017], ["H", "2i", 0.322, 0.3402, 0.7215], ["H", "2i", 0.2911, 0.0265, 0.6079], ["H", "2i", 0.2942, 0.1422, 0.1853], ["H", "2i", 0.3671, 0.636, 0.1644], ["H", "2i", 0.3851, 0.0808, 0.7896], ["H", "2i", 0.4154, 0.564, 0.5932], ["H", "2i", 0.4448, 0.7981, 0.7097], ["N", "2i", 0.0638, 0.4891, 0.2677], ["N", "2i", 0.2101, 0.4768, 0.3294], ["Br", "2i", 0.2896, 0.2184, 0.0029], ["Cl", "2i", 0.2735, 0.8916, 0.3454]], "relaxed_in": "r²SCAN+rVV10", "starting_structure": "a measured one from the Crystallography Open Database"}, "values": {"host_band_gap_eV": 4.02, "stable_charges": [0, -1], "further_charges_may_be_stable": true, "transition_levels": [{"charges": "0/-1", "above_valence_band_eV": 3.17, "below_conduction_band_eV": 0.84}], "formation_energy_with_fermi_level_at_valence_band_top_eV": {"0": 1.17, "-1": 4.34}, "formation_energy_with_fermi_level_in_mid_gap_eV": 1.17, "growth_for_these_energies": {"chemical_potentials_from_elements_at_0_K_eV": {"Br": -1.28}, "in_equilibrium_with": ["the phases into which the crystal would decompose, in its place", "elemental C", "N₂ gas at 1000 K and 1 bar", "solid CH₄ from the Materials Project", "solid NH₄Br from the Materials Project"]}, "opposite_growth": {"chemical_potentials_from_elements_at_0_K_eV": {"Br": -1.08}, "in_equilibrium_with": ["the phases into which the crystal would decompose, in its place", "Br₂ gas at 1000 K and 1 bar", "elemental C", "solid CH₄ from the Materials Project"], "adds_to_formation_energy_eV": 0.2}, "unpaired_electrons": {"0": 1, "-1": 0}, "capture_of_a_carrier": {"charge_before": -1, "captures": "hole", "zero_phonon_line_eV": 3.17, "relaxation_energy_eV": 0.61, "mean_phonon_energy_meV": 102, "huang_rhys_factor": null, "classical_barrier_to_nonradiative_capture_eV": 2.72, "emission_peak_if_radiative_eV": 2.57, "emission_width_at_300_K_eV": 0.6}}, "ground_state": {"method": "r²SCAN+rVV10", "program": "our DFT code", "energy_above_hull_meV_per_atom": 283, "magnetic_order": "none"}, "notes_on_the_results": {"notes": ["Aligned by the mean electrostatic potential, HSE06's valence-band top lies 0.35 eV below r²SCAN+rVV10's, and its conduction-band bottom 0.36 eV above r²SCAN+rVV10's, whose gap is 3.30 eV with the supercell's settings. Unless it is said below, a deep level stays put while those edges move, so its depth changes by that edge's shift.", "At a charge of 0, with one unpaired electron and 71% of the atoms' spin on one C, its nearest C (at first 1.90 Å away) moves about 0.05 Å outwards. At a charge of −1, its nearest C (at first 1.90 Å away) moves about 0.1 Å inwards.", "By these energies the crystal can't form from Br₂, Cl₂, H₂ and N₂ at 1000 K and 1 bar (−1.08 eV for Br, −1.20 eV for Cl, −0.71 eV for H and −1.03 eV for N), so, of the growths that its competing phases allow, the one that needs the least of those gases is taken, whether or not it is the best. These energies put the crystal 283 meV per atom above its competing phases of other formulas, so it is taken as level with them, which narrows the chemical potentials' range or fixes them.", "Where a closed shell's last filled and first empty orbitals lay close in energy and were at least partly localised, our DFT code relaxed it in r²SCAN+rVV10 both without spin and as a triplet. For the charge of +1, where they lay 0.04 eV apart, the triplet puts a hole into the valence band, and so isn't counted as a state of the defect; its total energy is 0.61 eV lower than the closed shell's. With the true, wider gap the defect might hold such a triplet, so the spin at +1 is unsure in r²SCAN+rVV10. No state with opposed spins and no net moment was sought.", "For the charge of +1 the higher spin is passed over only for how its spread carriers are counted. With the true, wider gap the defect might hold them otherwise than in r²SCAN+rVV10, and that spin might then be the lower. So the energy at a charge of +1 turns on that, and isn't settled.", "At a charge of −1 the defect can capture a hole from the valence-band top, which frees 3.17 eV. The atoms then move, by 5.2 amu^½ Å in mass-weighted distance, and give 0.61 eV to phonons, so the emission peaks at 2.57 eV. Of that relaxation, 0.02 eV is the correction for the cell's size, mostly for the ions' polarisation beyond it. The motion and its forces are only those within the cell. By the forces that set off that motion, the phonons' mean energy is 102 meV, and so the Huang–Rhys factor is 5.9. That makes the band 0.59 eV wide at half its height in the cold, and 0.60 eV at 300 K. The two states' parabolas cross 2.7 eV up, which is the classical barrier to capture without light. Any error in HSE06's gap passes into these energies. Stiff modes rule the phonons' mean energy, and far softer ones the atoms' motion, so that Huang–Rhys factor can't be trusted. In our tests in GaN, this method's emission peaks were 0.15 to 0.9 eV too low.", "This method gives each carrier all of its band edge's move from r²SCAN to HSE06, or none of it, though a carrier may really take a part. Carriers that several atoms near the defect share are given none, which may leave the calculated state too low at a charge of +1. So the energy at a charge of +1 turns on that, and isn't settled.", "These numbers aren't settled, and are only for information. With the Fermi level at the valence-band top, the formation energy came out at 1.80 eV at a charge of +1.", "No growth is in equilibrium with so unstable a crystal. Its own atoms' chemical potentials are on average 0.28 eV higher than those that are used, and one element's may be many times that, which would shift the formation energies, but not the levels.", "HSE06 often makes so wide a gap too narrow, by a few tenths of an eV or, in the widest, by over 2 eV, so levels may lie further from one edge or both than is given, and one just inside the true gap may be missed. The edges' error also passes into the formation energies of charged states, and of those with a shallow or localised carrier.", "The remaining notes are on the crystal's structure and ground state.", "Its volume ends 7% smaller than in the measured structure from which it began. The calculation leaves out thermal and zero-point expansion."]}, "run_times": {"this_property": ["Our DFT code, r²SCAN single point, 2 runs (78 atoms): 12 s (12 k-points) and 40 s (56 k-points) on 16 vCPUs (Intel Xeon).", "Our DFT code, r²SCAN single point with band energies, 4 runs (78 atoms): from 16 s (24 k-points, bands at 4 k-points) to 74 s (12 k-points, bands at 59 k-points) on 16 vCPUs (Intel Xeon), summing to 2.6 min.", "Our DFT code, HSE06 single point with band energies (78 atoms, 8 k-points, bands at 4 k-points): 5.5 min on 32 vCPUs (Intel Xeon).", "Our DFT code, r²SCAN DFPT Γ-point phonons, permittivity and Born charges with their ground state (78 atoms, 12 k-points, further k-points of its own for the field's response): 4.8 min on 16 vCPUs (Intel Xeon).", "pydefect, finite-size charge corrections, 10 runs: 2 to 4 s each on 4 vCPUs, summing to 26 s.", "Our DFT code, r²SCAN+rVV10 relaxation of a supercell's atoms, to compare its spins, 2 runs (155 atoms, 1 k-point): 3.4 min (4 steps) and 15 min (spin-polarised, 5 steps) on 4 vCPUs (Intel Xeon).", "Its runs, timed or not, include those on the perfect crystal, and any on an element, but not those behind its hull of competing phases."]}}